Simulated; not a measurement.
{"formula": "VSi2O6", "space_group": "C2/c", "property": "relaxed structure and formation energy", "method": {"name": "r²SCAN+U (U = 1 eV on V)", "program": "dft", "known_error": "On oxides and halides with a U in our tests, it missed measured formation enthalpies by 0.03 eV per atom and volumes by 1% on average. Its competing phases and elements may have used one too. Put on one zero, their energies agreed within 0.13 meV per atom in nine of ten, but about one magnetic run in fifty ended in another state."}, "notes": ["A learned potential took the relaxation's first steps, and DFT finished it. No distortion of lower symmetry was looked for, except any that an order of spins or orbitals brings, so the crystal may be unstable against one.", "The hull is built from a list of measured and predicted phases of these elements, in the same method. Most of those were relaxed by a learned potential and then loosely by DFT, which in a few left the potential's cell as it was.", "The energies of the metals with a U, and of O₂, F₂ and Cl₂, each have a shift that is fitted to measured formation enthalpies.", "A label such as O1 counts that element's sites, in the structure's order.", "The formation energy is relative to V's fitted energy, diamond Si and O₂'s fitted energy.", "The relaxed crystal is itself among the listed phases, one from the Materials Project.", "In our tests on six oxides and oxyhalides of Ti or V with one d electron, the gap in r²SCAN with a U was 0.1 to 0.7 eV too narrow in three, but about 0.8 too wide in the three whose measured gaps are only 0.1 to 0.2 eV.", "r²SCAN+U can choose the wrong magnetic order, or give one to a crystal that really has none.", "A U can give moments to a compound with one d electron that really has none, as it does the metal SrVO₃, and VO₂, whose ions really pair."], "caution": "Some of these results are doubtful; see the notes after them.", "structure": {"cell": {"a": 9.466, "b": 8.678, "c": 5.3, "beta": 110}, "sites": [["V", "4e", 0, 0.1018, 0.25], ["Si", "8f", 0.1999, 0.415, 0.2479], ["O", "8f", 0.1149, 0.0703, 0.6359], ["O", "8f", 0.1366, 0.2407, 0.2214], ["O", "8f", 0.1406, 0.4929, 0.9556]], "relaxed_in": "r²SCAN+U (U = 1 eV on V)", "before_relaxation": {"source": "a calculated one from the Alexandria database", "space_group": "C2/c", "cell": {"a": 9.603, "b": 8.8, "c": 5.365, "beta": 109.86}, "sites": [["V", "4e", 0, 0.1018, 0.25], ["Si", "8f", 0.2001, 0.4157, 0.2493], ["O", "8f", 0.1154, 0.0691, 0.6363], ["O", "8f", 0.1371, 0.2426, 0.2229], ["O", "8f", 0.1416, 0.4923, 0.9571]]}}, "values": {"formation_energy_eV_per_atom": -2.837, "energy_above_hull_meV_per_atom": 62, "band_gap_eV": 1.03, "gap_is_direct": false, "least_direct_gap_eV": 1.05, "density_g_per_cm3": 3.3, "volume_Å3_per_atom": 11.36, "magnetic_order": "ferromagnetic", "kind_of_order_is_decided_in_this_method": false, "net_moment_μB_per_formula_unit": 1.0, "dimensions_of_bonding": 3, "is_polar": false, "nearest_neighbours_Å": {"Si–O": 1.61, "V–O": 1.81}, "neighbours": {"V": "6 O (2 at 1.81, 2 at 1.98 and 2 at 2.06 Å) [VO₆ octahedron, uneven bonds, angles 76 to 99°]", "Si": "4 O (2 at 1.61, 1 at 1.62 and 1 at 1.65 Å) [SiO₄ tetrahedron, angles 106 to 115°]", "O1": "1 Si at 1.65 Å and 2 V at 1.98 and 2.06 Å", "O2": "1 Si at 1.62 Å and 1 V at 1.81 Å (Si–O–V 150°)", "O3": "2 Si at 1.61 Å (141° apart)"}, "shortest_distances_of_other_pairs_Å": {"Si–Si": 3.03, "V–Si": 3.16, "V–V": 3.18}, "lowest_mixture_of_other_formulas": [{"formula": "SiO2", "space_group": "P3_221", "share_of_atoms": 0.667, "formation_energy_eV_per_atom": -3.12, "structure_is_from": "the Materials Project"}, {"formula": "VO2", "space_group": "Pbca", "share_of_atoms": 0.333, "formation_energy_eV_per_atom": -2.459, "structure_is_from": "the Materials Project"}], "energy_above_that_mixture_meV_per_atom": 62}, "notes_on_the_results": {"notes": ["Another structure of this formula, one from the Materials Project in space group P-1, lies 4 meV per atom below the crystal, which counts as a tie, and has nearly the same volume.", "The magnetic order is undecided, since the lowest states are too close to rank with confidence.", "The gap depends on the order: in r²SCAN+U and on the same k-points, another state, with opposed spins and no net moment, has a gap that is 0.06 eV wider.", "Occupations of the d shells' natural orbitals, out of 1 for each spin, with U = 1 eV on V: V, majority 0.99, 0.33, 0.30, 0.22, 0.21 and minority 0.29, 0.27, 0.17 × 2, 0.12.", "The electrons with a U may settle in several states, and this is the lowest that a search found in this cell.", "The band gap is indirect, from the zone-boundary point k = (0.5, 0.5, −0.5) to a point near k = (0.03, 0.36, 0.42). Both edges of the gap belong to the majority spin. The least direct gap within one spin lies at a point near k = (0.29, 0.46, −0.44). Here k is in the reciprocal axes of the conventional cell."]}, "run_times": {"relaxation_and_ground_state": ["The learned potential PET-OMat, first guess at the structure, which DFT may not use (18 atoms): 15 s on 4 vCPUs (AMD EPYC).", "r²SCAN+U single point, 12 runs (18 atoms): from 5 s (30 k-points, spin-polarised, light settings) to 44 s (48 k-points, spin-polarised) on 4 vCPUs, summing to 3.7 min.", "r²SCAN+U single point, 11 runs (spin-polarised): from 8 s (36 atoms, 24 k-points, light settings) to 84 s (72 atoms, 64 k-points) on 16 vCPUs, summing to 4.0 min.", "r²SCAN+U search for the lowest filling of the orbitals, 2 runs (18 atoms, 12 k-points, spin-polarised, light settings): 11 to 29 s each on 4 vCPUs (Intel Xeon).", "r²SCAN+U relaxation (18 atoms, 96 k-points, spin-polarised, 6 steps): 21 s on 16 vCPUs (Intel Xeon).", "r²SCAN+U single point with band energies, 2 runs (18 atoms, 256 k-points, spin-polarised): 44 s (bands at 42 k-points) and 79 s (bands at 106 k-points) on 4 vCPUs (Intel Xeon 6975P-C).", "r²SCAN+U single point with band energies (18 atoms, 256 k-points, bands at 17 k-points, spin-polarised): 11 s on 16 vCPUs (AMD EPYC).", "Together these used 99 vCPU-minutes."]}}